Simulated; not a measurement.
{"formula": "C17H19ClO", "space_group": "P-1", "property": "electric field gradients and quadrupole couplings", "method": {"name": "r²SCAN+rVV10", "program": "dft", "known_error": "In our tests on 74 crystals, 83 quadrupole couplings of various elements lay typically 10% from the measured ones, and within 25% four times in five, though small ones can be far off."}, "notes": ["The gradients are for atoms at rest. Vzz is the tensor's principal value of largest size. A coupling is the size of eQVzz/h, for the isotope's tabulated quadrupole moment Q (Stone, IAEA, INDC(NDS)-0833, 2021). A site's number counts its element's sites in the structure's order.", "Our tests had no ²H. Where water or a CH₃, NH₃ or NH₄ group turns, a measured coupling is an average, and can be far smaller.", "The remaining notes are on the crystal's structure and ground state.", "In a crystal of molecules, the gap in r²SCAN+rVV10 was typically 35 to 45% narrower than by G₀W₀ in our tests."], "caution": "Some of these results are doubtful; see the notes after them.", "values": {"sites": {"C1": {"Vzz_1e21_V_per_m2": 2.75, "asymmetry": 0.39}, "C2": {"Vzz_1e21_V_per_m2": -0.71, "asymmetry": 0.84}, "C3": {"Vzz_1e21_V_per_m2": 3.07, "asymmetry": 0.09}, "C4": {"Vzz_1e21_V_per_m2": 2.66, "asymmetry": 0.17}, "C5": {"Vzz_1e21_V_per_m2": 5.22, "asymmetry": 0.11}, "C6": {"Vzz_1e21_V_per_m2": -0.59, "asymmetry": 0.81}, "C7": {"Vzz_1e21_V_per_m2": 3.24, "asymmetry": 0.12}, "C8": {"Vzz_1e21_V_per_m2": 3.08, "asymmetry": 0.1}, "C9": {"Vzz_1e21_V_per_m2": 2.99, "asymmetry": 0.1}, "C10": {"Vzz_1e21_V_per_m2": 2.62, "asymmetry": 0.55}, "C11": {"Vzz_1e21_V_per_m2": 2.98, "asymmetry": 0.1}, "C12": {"Vzz_1e21_V_per_m2": 0.75, "asymmetry": 0.83}, "C13": {"Vzz_1e21_V_per_m2": 3.0, "asymmetry": 0.09}, "C14": {"Vzz_1e21_V_per_m2": 2.77, "asymmetry": 0.12}, "C15": {"Vzz_1e21_V_per_m2": 2.94, "asymmetry": 0.17}, "C16": {"Vzz_1e21_V_per_m2": 2.91, "asymmetry": 0.08}, "C17": {"Vzz_1e21_V_per_m2": 2.98, "asymmetry": 0.17}, "H1": {"Vzz_1e21_V_per_m2": 2.71, "asymmetry": 0.06, "isotope": "2H", "quadrupole_coupling_size_MHz": 0.188, "highest_NQR_line_MHz": 0.143}, "H2": {"Vzz_1e21_V_per_m2": 2.75, "asymmetry": 0.06, "isotope": "2H", "quadrupole_coupling_size_MHz": 0.19, "highest_NQR_line_MHz": 0.145}, "H3": {"Vzz_1e21_V_per_m2": 2.71, "asymmetry": 0.02, "isotope": "2H", "quadrupole_coupling_size_MHz": 0.187, "highest_NQR_line_MHz": 0.141}, "H4": {"Vzz_1e21_V_per_m2": 2.72, "asymmetry": 0.03, "isotope": "2H", "quadrupole_coupling_size_MHz": 0.188, "highest_NQR_line_MHz": 0.142}, "H5": {"Vzz_1e21_V_per_m2": 2.88, "asymmetry": 0.05, "isotope": "2H", "quadrupole_coupling_size_MHz": 0.199, "highest_NQR_line_MHz": 0.152}, "H6": {"Vzz_1e21_V_per_m2": 2.75, "asymmetry": 0.02, "isotope": "2H", "quadrupole_coupling_size_MHz": 0.19, "highest_NQR_line_MHz": 0.144}, "H7": {"Vzz_1e21_V_per_m2": 2.92, "asymmetry": 0.05, "isotope": "2H", "quadrupole_coupling_size_MHz": 0.202, "highest_NQR_line_MHz": 0.154}, "H8": {"Vzz_1e21_V_per_m2": 2.85, "asymmetry": 0.07, "isotope": "2H", "quadrupole_coupling_size_MHz": 0.197, "highest_NQR_line_MHz": 0.151}, "H9": {"Vzz_1e21_V_per_m2": 2.84, "asymmetry": 0.05, "isotope": "2H", "quadrupole_coupling_size_MHz": 0.196, "highest_NQR_line_MHz": 0.15}, "H10": {"Vzz_1e21_V_per_m2": 2.68, "asymmetry": 0.02, "isotope": "2H", "quadrupole_coupling_size_MHz": 0.185, "highest_NQR_line_MHz": 0.14}, "H11": {"Vzz_1e21_V_per_m2": 2.74, "asymmetry": 0.03, "isotope": "2H", "quadrupole_coupling_size_MHz": 0.189, "highest_NQR_line_MHz": 0.143}, "H12": {"Vzz_1e21_V_per_m2": 2.86, "asymmetry": 0.06, "isotope": "2H", "quadrupole_coupling_size_MHz": 0.198, "highest_NQR_line_MHz": 0.151}, "H13": {"Vzz_1e21_V_per_m2": 4.0, "asymmetry": 0.14, "isotope": "2H", "quadrupole_coupling_size_MHz": 0.276, "highest_NQR_line_MHz": 0.217}, "H14": {"Vzz_1e21_V_per_m2": 2.7, "asymmetry": 0.03, "isotope": "2H", "quadrupole_coupling_size_MHz": 0.187, "highest_NQR_line_MHz": 0.141}, "H15": {"Vzz_1e21_V_per_m2": 2.87, "asymmetry": 0.05, "isotope": "2H", "quadrupole_coupling_size_MHz": 0.199, "highest_NQR_line_MHz": 0.152}, "H16": {"Vzz_1e21_V_per_m2": 2.9, "asymmetry": 0.07, "isotope": "2H", "quadrupole_coupling_size_MHz": 0.2, "highest_NQR_line_MHz": 0.154}, "H17": {"Vzz_1e21_V_per_m2": 2.87, "asymmetry": 0.06, "isotope": "2H", "quadrupole_coupling_size_MHz": 0.198, "highest_NQR_line_MHz": 0.152}, "H18": {"Vzz_1e21_V_per_m2": 2.89, "asymmetry": 0.06, "isotope": "2H", "quadrupole_coupling_size_MHz": 0.2, "highest_NQR_line_MHz": 0.153}, "H19": {"Vzz_1e21_V_per_m2": 2.97, "asymmetry": 0.04, "isotope": "2H", "quadrupole_coupling_size_MHz": 0.205, "highest_NQR_line_MHz": 0.156}, "O": {"Vzz_1e21_V_per_m2": -17.5, "asymmetry": 0.88, "isotope": "17O", "quadrupole_coupling_size_MHz": 10.8, "highest_NQR_line_MHz": 2.93}, "Cl": {"Vzz_1e21_V_per_m2": 32.6, "asymmetry": 0.08, "Vzz_axis": "towards a neighbouring C", "isotope": "35Cl", "quadrupole_coupling_size_MHz": 64.4, "highest_NQR_line_MHz": 32.3}}}, "structure": {"cell": {"a": 5.748, "b": 8.551, "c": 15.212, "alpha": 103.21, "beta": 97.66, "gamma": 105.65}, "sites": [["C", "2i", -0.0059, 0.2212, 0.2587], ["C", "2i", 0.0138, 0.5921, 0.1471], ["C", "2i", 0.033, 0.3407, 0.5388], ["C", "2i", 0.0678, 0.4614, 0.6218], ["C", "2i", 0.0745, 0.2051, 0.937], ["C", "2i", 0.0905, 0.5741, 0.8301], ["C", "2i", 0.0886, 0.3966, 0.2441], ["C", "2i", 0.0868, 0.0038, 0.3216], ["C", "2i", 0.1592, 0.0967, 0.709], ["C", "2i", 0.1304, 0.5293, 0.3356], ["C", "2i", 0.1623, 0.1614, 0.3058], ["C", "2i", 0.1808, 0.3716, 0.9168], ["C", "2i", 0.2002, 0.7735, 0.5029], ["C", "2i", 0.2522, 0.8798, 0.7709], ["C", "2i", 0.3283, 0.038, 0.7548], ["C", "2i", 0.3635, 0.6425, 0.378], ["C", "2i", 0.3983, 0.7645, 0.461], ["H", "2i", 0.018, 0.0986, 0.8752], ["H", "2i", 0.0802, 0.7971, 0.0284], ["H", "2i", 0.0813, 0.695, 0.2111], ["H", "2i", 0.1389, 0.6805, 0.8924], ["H", "2i", 0.1875, 0.3381, 0.5053], ["H", "2i", 0.174, 0.5897, 0.1158], ["H", "2i", 0.2161, 0.2203, 0.6972], ["H", "2i", 0.2503, 0.5507, 0.653], ["H", "2i", 0.2187, 0.9578, 0.3576], ["H", "2i", 0.2619, 0.5747, 0.8063], ["H", "2i", 0.2503, 0.4736, 0.9813], ["H", "2i", 0.2264, 0.8673, 0.5679], ["H", "2i", 0.2954, 0.3335, 0.159], ["H", "2i", 0.3389, 0.3677, 0.8843], ["H", "2i", 0.3537, 0.2398, 0.3299], ["H", "2i", 0.3875, 0.8367, 0.8069], ["H", "2i", 0.4187, 0.147, 0.5078], ["H", "2i", 0.5203, 0.1155, 0.7785], ["H", "2i", 0.4825, 0.3656, 0.6543], ["O", "2i", 0.3232, 0.4161, 0.218], ["Cl", "2i", 0.3037, 0.1608, 0.0138]], "relaxed_in": "r²SCAN+rVV10", "starting_structure": "a measured one from the Crystallography Open Database"}, "ground_state": {"method": "r²SCAN+rVV10", "program": "dft", "energy_above_hull_meV_per_atom": 140, "magnetic_order": "none"}, "notes_on_the_results": {"notes": ["By Löwdin's projections, Cl's p orbital along the axis of Vzz holds 1.32 electrons, and the two across it 1.95 each on average. These counts move charge from anions to cations, so they compare only between sites with like neighbours, and to about 0.03 electron. In our tests such counts followed large changes of a gradient, but not always those of about 10%.", "Where the asymmetry is near 1, Vzz's sign and axis say little."]}, "run_times": {"this_property": ["r²SCAN+rVV10 single point with electric field gradients (76 atoms, 80 k-points): 45 s on 16 vCPUs (Intel Xeon).", "r²SCAN+rVV10 single point (76 atoms, 80 k-points): 49 s on 16 vCPUs (AMD EPYC).", "Together these used 25 vCPU-minutes."]}}